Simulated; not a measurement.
{"title": "Diffusion of Hf through Ru₂Al₃, by Ru vacancies", "series": ["Guests in Ru₂Al₃, on the Ru site", "Hf in intermetallic compounds, on a host atom's site"], "method": "Plane-wave PAW DFT in our DFT code, in a neutral periodic cell of the ideal crystal, of fixed size, at 0 K, with no zero-point energy or spin–orbit coupling. The learned potential PET-MAD-S 1.6 proposed starting structures, and gives none of the values. r²SCAN relaxed them with quicker settings: a 2×2×2 k-mesh, a smearing of 0.2 eV, coarser grids, larger cores for a host's late metals, and plane waves that fade out around 390 eV. r²SCAN's energies are single points at those structures, on a 5×5×5 mesh (interpolated from a coarser one) with that cutoff at 450 eV and a search for lower electronic and magnetic states, and are extrapolated from a smearing of 0.1 eV to none. PBEsol, RPBE and optB86b-vdW gave single points on the coarse mesh, with spin only where r²SCAN has moments and with those structures stretched to each one's own lattice, and take r²SCAN's correction for the mesh.", "search": "The potential found 30 forms and tried 128 paths between them. r²SCAN then made 16 relaxations, screened the saddles that could matter by single points, and made 6 climbing-image elastic bands, from bent starts. No saddle's vibrations were calculated. The search allows one vacancy, within 5.5 Å of the guest, and at most one host atom on a wrong site, so it leaves out clusters of vacancies. This is diffusion through the perfect lattice, while in a real film grain boundaries are often much faster.", "definitions": "The migration barrier is the highest saddle of the lowest path found on which the guest can travel without end, over the defect's lowest form. The pair has to travel as a whole, so the vacancy must also get round the guest, or leave it and come back. A binding energy is positive where the two attract. The activation energies are the highest saddle over the lone guest on its site, with and without the cost of making the vacancy, and hold at low temperature while few guests are paired. But where a vacancy costs less than the binding energy, most guests on these sites are paired in equilibrium, so the one with equilibrium vacancies counts from the pair, and equals the migration barrier. Clusters aren't allowed for. A guest that prefers another sort of site has to pay that difference too. A removed host atom goes to a reservoir at either of two limits. Each is where the host meets that pure element (hexagonal close-packed Ru; face-centred cubic Al) or, if that comes first, where the other element's vacancies cost nothing. Each method has its own limits, which are named as in r²SCAN. These are outer bounds, which ignore antisites, the host's other compounds and any that the guest would form. A relaxation volume is by how much the defect would swell the crystal at a fixed shape (which the bulk modulus also assumes), and directions are on the conventional cell's three axes.", "known_errors": "Against measurements, the main method's activation energies with equilibrium vacancies, taken at a pure element's chemical potential or midway between the two and not at these records' narrower limits, were 51% off on average (2.25 eV, and at worst 101% too high, for Mo in MoSi₂) for 10 cases in TiC, ZrC, NbC, NiAl, MoSi₂, TiSi₂, CoSi₂ and TiN, and 9 were too high. That misses our mark for the values. The other functionals erred alike. The cell's size and the search's limits explain a part. The rest, which wasn't tested, is probably that real samples are off stoichiometry, and diffuse by clusters of defects or along boundaries. So diffusion in a real film may be many decades faster. The barrier wasn't checked apart from the other terms. In tests, a final mesh 1.6 times as dense moved 9 barriers by 0.01 eV on average (0.4% of their size, and 0.03 eV at most), and 21 vacancies' formation energies by 0.03 eV on average (1.4% of their size, and 0.13 eV at most). Cells of twice the size moved 14 barriers by 0.09 eV on average (3.0% of their size, and 0.39 eV at most), and 12 vacancies' formation energies by 0.07 eV on average (2.3% of their size, and 0.29 eV at most). VASP in our DFT code's place moved 7 barriers by 0.01 eV on average (0.3% of their size, and 0.02 eV at most), and 4 vacancies' formation energies by 0.01 eV on average (0.3% of their size, and 0.02 eV at most). The search can miss a lower path or form. Of 53 routes that a test searched again, twice as hard and with other potentials, 4 ended with a saddle or a resting form over 0.1 eV lower, and 2 with one that much higher, by up to 23% of the barrier. Binding energies are less sure in proportion. The denser mesh moved 7 of them by 0.03 eV on average (9% of their size, and 0.06 eV at most), and the larger cells moved 10 by 0.04 eV (10%, and 0.14 eV at most).", "doubts": ["Some of these results are doubtful; see the notes after them."], "host": {"name": "Ru₂Al₃", "structure": "Os₂Al₃ type", "space_group": "I4/mmm (139)", "r²SCAN lattice constants, Å": [3.077, 3.077, 14.287], "r²SCAN bulk modulus, GPa": 194, "supercell": "125 sites, at least 13.01 Å from their images", "formation energy, eV per atom": {"r²SCAN": -0.77, "PBEsol": -0.67, "RPBE": -0.67, "optB86b-vdW": -0.67}, "r²SCAN mean Bader charges, e": {"Ru": -2.96, "Al": 1.98}, "r²SCAN chemical potentials, in eV from the pure elements'": {"Ru-rich": {"Ru": 0.0, "Al": -1.28}, "Al-rich": {"Ru": -1.91, "Al": 0.0}}}, "values": {"migration barrier, eV": {"r²SCAN": 3.16, "PBEsol": 3.16, "optB86b-vdW": 3.02}, "vacancy's formation energy, eV": {"against pure Ru": {"r²SCAN": 2.63, "PBEsol": 2.42, "RPBE": 2.33, "optB86b-vdW": 2.38}, "Ru-rich": {"r²SCAN": 2.63, "PBEsol": 2.42, "RPBE": 2.33, "optB86b-vdW": 2.38}, "Al-rich": {"r²SCAN": 0.71, "PBEsol": 0.74, "RPBE": 0.64, "optB86b-vdW": 0.71}}, "activation energy with equilibrium vacancies, eV": {"Ru-rich": {"r²SCAN": 5.51, "PBEsol": 5.3, "RPBE": 4.97, "optB86b-vdW": 5.14}, "Al-rich": {"PBEsol": 3.63, "RPBE": 3.28, "optB86b-vdW": 3.46}}, "r²SCAN binding energy of a pair 4.66 Å apart, partly with the quicker settings, eV": -0.06, "the path's highest hop that moves the guest": {"in which": "an atom of Al moves 2.69 Å and the guest moves 2.41 Å", "its top over the lowest pair, eV": {"r²SCAN": 1.79, "PBEsol": 1.74, "RPBE": 1.61, "optB86b-vdW": 1.7}}, "directions": "That barrier is for travel within the (0 0 1) plane or any equivalent. A vacancy that goes further than 5.5 Å from the guest wasn't tried, and might open more directions at that barrier.", "migration barrier in all three dimensions (an upper bound), eV": {"r²SCAN": 6.93, "PBEsol": 6.85, "RPBE": 6.3, "optB86b-vdW": 6.55}}, "rates": {"about": "Each is log₁₀ of a rate in s⁻¹, as ν exp(−E/kT) with that functional's energy. ν is 3.8 THz, the frequency in a sine-shaped well of the limiting hop's r²SCAN height, length and mass. That leaves out the entropy and the number of equivalent hops, which can add two or more decades, and an error of 0.1 eV is 0.75 decades at 400 °C.", "one pair's passages over the highest saddle": {"100 °C": {"r²SCAN": -30.2, "PBEsol": -30.1, "RPBE": -26.4, "optB86b-vdW": -28.3}, "400 °C": {"r²SCAN": -11.1, "PBEsol": -11.1, "RPBE": -9.0, "optB86b-vdW": -10.1}, "800 °C": {"r²SCAN": -2.3, "PBEsol": -2.3, "RPBE": -1.0, "optB86b-vdW": -1.6}}}, "the lowest form, in r²SCAN": {"form": "The guest is on a site of Al, 0.16 Å from its centre. Empty or shared site: Ru (2.5 Å from the guest). An atom of Al (2.9 Å from the guest) stands on a site of Ru.", "guest's nearest atoms' distances, Å": {"Ru": [2.64, 2.65, 2.65, 2.71, 2.71, 2.71], "Al": [2.79, 2.86, 2.91, 3.04, 3.04, 3.26, 3.26]}, "guest's Bader charge, e": 1.52, "guest's Bader volume, Å³": 13.0, "guest's moment, μB": 0.0, "relaxation volume, Å³": 8.8, "atoms around the guest (x y z from it, Å)": "Ru 1.47 -1.47 -1.63; Ru 1.45 1.66 1.48; Ru -1.66 -1.45 1.48; Ru 1.43 1.65 -1.60; Ru -1.65 -1.43 -1.60; Ru -1.66 1.66 1.36; Al -0.10 0.10 2.78; Al -1.73 1.73 -1.47; Al -0.10 0.10 -2.91; Al 3.04 0.13 -0.10; Al -0.13 -3.04 -0.10; Al -3.26 0.02 -0.01; Al -0.02 3.26 -0.01"}, "the highest saddle, in r²SCAN": {"on a hop in which": "an atom of Ru moves 3.08 Å", "that atom's nearest atoms' distances, Å": {"Al": [2.36, 2.36, 2.44, 2.44], "Hf": [2.8]}, "guest's nearest atoms' distances, Å": {"Al": [2.7, 2.7, 2.76, 2.76, 2.81, 2.81, 2.84, 2.85, 3.37], "Ru": [2.8, 2.9, 3.09, 3.1, 3.13]}, "guest's Bader charge, e": 1.23, "guest's Bader volume, Å³": 14.6, "guest's moment, μB": 0.0, "relaxation volume, Å³": 15.0, "atoms around the guest (x y z from it, Å)": "Al -1.62 -1.93 -0.97; Al -1.62 1.93 -0.97; Al 1.84 -1.77 -1.05; Al 1.84 1.77 -1.05; Ru -1.38 0.00 -2.44; Al -1.46 -1.58 1.81; Al -1.45 1.59 1.80; Al 1.63 -1.52 1.76; Al 1.63 1.53 1.76; Ru -2.87 0.00 0.42; Ru 0.11 -3.05 0.49; Ru 0.11 3.06 0.49; Ru 3.10 0.00 0.43; Al 0.09 0.00 3.36"}, "path": {"about": "Energies here are r²SCAN's with the quicker settings, over form A, which is the lowest with the final ones. These hops can be repeated without end, and each round advances the guest by 3.08 Å along [0 1 0] on average.", "forms": {"A": {"energy, eV": 0.0, "form": "The guest is on a site of Al, 0.16 Å from its centre. Empty or shared site: Ru (2.5 Å from the guest). An atom of Al (2.9 Å from the guest) stands on a site of Ru."}, "B": {"energy, eV": 0.14, "form": "The guest is on a site of Al, 0.12 Å from its centre. Empty or shared site: Ru (2.6 Å from the guest). An atom of Al (2.8 Å from the guest) stands on a site of Ru."}, "C": {"energy, eV": 0.38, "form": "The guest is on a site of Ru, 0.25 Å from its centre. Empty site: Ru (4.1 Å from the guest)."}, "D": {"energy, eV": 0.32, "form": "The guest is on a site of Ru, 0.37 Å from its centre. Empty site: Ru (2.6 Å from the guest)."}}, "hops": [{"from": "B", "to": "C", "in which": "an atom of Al moves 2.69 Å and the guest moves 2.41 Å", "top, eV": 1.82}, {"from": "C", "to": "D", "in which": "an atom of Ru moves 3.08 Å", "top, eV": 3.16}, {"from": "D", "to": "C", "in which": "an atom of Ru moves 3.08 Å", "top, eV": 3.16}, {"from": "C", "to": "B", "in which": "an atom of Al moves 2.69 Å and the guest moves 2.41 Å", "top, eV": 1.82}, {"from": "B", "to": "B", "in which": "an atom of Al moves 2.63 Å and an atom of Al moves 2.63 Å", "top, eV": 1.86}]}, "notes_on_the_results": {"doubts": ["A host atom's hop limits the path, and atoms can take wrong sites well under its top. Cycles with two host atoms on wrong sites weren't tried, so the barrier is an upper bound.", "The host's atoms are arranged otherwise in the lowest pair than round the lone vacancy. The other methods take r²SCAN's choice for each, which may itself make their binding energies differ."]}, "run_times": ["r²SCAN relaxation of the perfect supercell, in our DFT code (125 atoms): 48 s on 16 vCPUs (AMD EPYC).", "r²SCAN single points at the full cutoff, on the fine mesh with a search for lower electronic states, and on the coarse mesh, in our DFT code, 9 runs (124 to 125 atoms): 29 to 35 s each on one H100.", "single points in PBEsol, RPBE, optB86b-vdW, in our DFT code, 4 runs (124 to 125 atoms): 10 to 38 s each on one H100.", "relaxations of a reference crystal or molecule in each functional, in our DFT code, 8 runs (1 to 5 atoms): 5 to 53 s each on 8 vCPUs (AMD EPYC).", "a search for forms and paths with the learned potential PET-MAD-S 1.6, which only proposes structures (124 atoms): 1,694 s on 8 vCPUs (Intel Xeon).", "a stretch of the search for the lowest path, which is many r²SCAN relaxations and elastic bands, in our DFT code (124 atoms): 114 s on one H100.", "a search for single sites' forms with the learned potential PET-MAD-S 1.6, which only proposes structures, 2 runs (124 to 125 atoms): 130 to 248 s each on 4 vCPUs (AMD EPYC, Intel Xeon).", "r²SCAN relaxations of one site, in our DFT code, 2 runs (124 to 125 atoms): 65 to 99 s each on 8 vCPUs (AMD EPYC, AMD EPYC 9755)."]}